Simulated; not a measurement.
{"formula": "NdCo5P3", "space_group": "Pnma", "property": "orbital make-up of the electronic states", "method": {"name": "r²SCAN, with Löwdin's projections of the states", "program": "our DFT code", "known_error": "In our tests on 61 crystals, our DFT code and VASP agreed within 0.05 eV on a centre and 1 point on a share nine times in ten, but another choice of orbitals often changes a share by 10 to 60% of itself, and typically moves a centre by 0.1 eV, or by 0.3 for an early metal's d and 0.7 for a metal's p."}, "notes": ["Our DFT code projects the states on free atoms' orbitals, made orthogonal by Löwdin's method, and our own script averages over energy, so counts and shares are approximate.", "A shell's centre is the mean energy of the middle 80% of its filled states, over all its element's atoms, and its marks are the means around their 10% and 90% points. Its count includes its share of the bonds, so a formally empty shell has one too.", "Energies are from the Fermi level, and states are counted down to −12 eV, or −17 for Nd 5d and P 3p. A shell may have gaps between its marks, so its centre is a mean and needn't be a level. Weight in a distant band can pull a mark far out, and the centre too.", "Densities of states are of both spins, and are converged to about 5%, except beside narrow peaks and in dips. Those at the Fermi level are averaged over about 0.1 eV, so beside a steep edge they take in its tail.", "The rest of the states lies in shells that aren't named, such as most elements' outer s, or in no orbital, as between the atoms. Most metals' empty p shells aren't projected on, so their neighbours' counts and shares take in part of that weight.", "The d shell of Nd is wide enough to take in part of the neighbours' states, so its weight in the filled states and at the Fermi level can be too high.", "The remaining notes are on the crystal's structure and ground state.", "Nd is calculated as trivalent, with its 4f electrons held in the core, so their moment and levels are left out. Its PAW file is pslibrary's, regenerated with an added f projector that was set by agreement with VASP.", "r²SCAN can give a metal moments that are too large, or that the real one lacks, and can choose the wrong order."], "values": {"filled_shells": {"Nd 5d": {"electrons_per_atom": 2.6, "centre_eV": -3.45, "lower_mark_eV": null, "upper_mark_eV": -0.7}, "Co 3d": {"electrons_per_atom": 7.9, "centre_eV": -2.08, "lower_mark_eV": -4.6, "upper_mark_eV": -0.7}, "P 3p": {"electrons_per_atom": 3.7, "centre_eV": -5.09, "lower_mark_eV": -6.9, "upper_mark_eV": -2.4}}, "states_at_the_fermi_level_per_eV_per_atom": 0.25, "mean_states_per_eV_per_atom_in_ranges_from_the_fermi_level": {"−1.5 to 0 eV": 1.24, "−0.3 to 0 eV": 0.47, "0 to 0.3 eV": 0.23, "0 to 1.5 eV": 0.52}, "shares_at_the_fermi_level_percent": {"Co 3d": 72, "P 3p": 12, "Nd 5d": 10, "the rest": 7}, "states_at_the_fermi_level_per_eV_per_atom_of_its_element": {"Nd 5d": 0.22, "Co 3d": 0.32, "P 3p": 0.089}}, "structure": {"cell": {"a": 11.749, "b": 3.699, "c": 10.33}, "sites": [["Nd", "4c", 0.2009, 0.25, 0.0829], ["Co", "4c", 0.1754, 0.25, 0.7805], ["Co", "4c", 0.1963, 0.25, 0.3833], ["Co", "4c", 0.4334, 0.25, 0.9685], ["Co", "4c", 0.4899, 0.25, 0.2087], ["Co", "4c", 0.4898, 0.25, 0.5959], ["P", "4c", 0.1105, 0.25, 0.5823], ["P", "4c", 0.3678, 0.25, 0.7765], ["P", "4c", 0.3944, 0.25, 0.3942]], "relaxed_in": "r²SCAN", "starting_structure": "a calculated one from the Materials Project"}, "ground_state": {"method": "r²SCAN", "program": "our DFT code", "energy_above_hull_meV_per_atom": 0, "magnetic_order_without_4f_moments": "antiferromagnetic"}, "notes_on_the_results": {"notes": ["Part of Nd 5d lies far down, among the s bands, which pull its lower mark down to −9.7 eV, so that isn't given as a value.", "Within 1.5 eV of the Fermi level the density of states, per eV and atom and averaged over about 0.1 eV, is highest (1.84) at −1.20 eV. Within 1.5 eV of the Fermi level it is lowest (0.22) at +0.10 eV."]}, "run_times": {"this_property": ["Our DFT code, r²SCAN single point with density of states (72 atoms, 90 k-points, 450-point k-mesh for the density of states, spin-polarised): 62 min on 16 vCPUs (Intel Xeon)."]}}